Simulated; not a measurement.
{"formula": "CaPtSb", "space_group": "Pnma", "property": "surface energy and work function", "of": {"face": "(1 0 1)", "termination": "Ca, with CaPtSb at 0.13 Å beneath it as cut"}, "method": {"name": "r²SCAN on a slab", "program": "dft", "known_error": "In our r²SCAN tests, work functions were 0.2 eV too low on average and up to 0.7 (37 faces of 16 crystals), and five elements' mean surface energies within 21% of measurement; compounds' are untested."}, "notes": ["The surface stress is rough: in our test on one face of a metal, it went from 0.8 to 1.9 N/m with the mesh and the thickness.", "The cut breaks 12.1 Ca–Ca (3.77 to 3.89 Å), 12.1 Ca–Pt (3.12 to 3.37 Å), 12.1 Ca–Sb (3.28 to 3.33 Å) and 4.0 Pt–Sb (2.70 Å) bonds per nm², for the two new faces together.", "The slab is bare and stoichiometric. A learned potential (PET-OMat) chose its cut and starting positions, from which r²SCAN relaxed it. A reconstruction may have been missed, and no other thickness was tried.", "The values leave out spin–orbit coupling."], "caution": "The crystal's structure or ground state is in some doubt; see the notes after the results.", "structure": {"cell": {"a": 7.367, "b": 4.6, "c": 7.903}, "sites": [["Ca", "4c", 0.0075, 0.25, 0.1982], ["Pt", "4c", 0.3037, 0.25, 0.9153], ["Sb", "4c", 0.1872, 0.25, 0.5908]], "relaxed_in": "r²SCAN", "starting_structure": "a calculated one from the Materials Project", "slab": {"atoms": 24, "thickness_A": 10.8, "surface_cell": {"a": 4.6, "b": 10.8, "gamma": 90.0}}}, "values": {"surface_energy_J_per_m2": 0.75, "work_function_eV": 3.13, "tensile_surface_stress_averaged_over_directions_N_per_m": 0.3, "outer_atoms_move_out_from_slab_middle_A": {"Ca": -0.16}}, "ground_state": {"method": "r²SCAN", "program": "dft", "energy_above_hull_meV_per_atom": 0, "magnetic_order": "none"}, "notes_on_the_results": {"notes": ["The remaining notes are on the crystal's structure and ground state.", "Learned potentials relaxed some other structures of this formula and put them higher, and DFT didn't calculate them, so one may still be lower."]}, "run_times": {"this_property": ["The learned potential PET-OMat, first guess at the structure, which DFT may not use (12 atoms): 13 s on 4 vCPUs (AMD EPYC).", "The learned potential PET-OMat, screening and relaxations of candidate slabs, 3 runs (at most 112 atoms): from 37 s (1 face) to 2.9 min (14 faces) on 16 vCPUs, summing to 4.3 min.", "r²SCAN relaxation in a fixed cell, 4 runs (24 atoms, cell with vacuum): from 34 s (40 k-points, 4 steps) to 50 s (40 k-points, 5 steps) on 16 vCPUs (AMD EPYC), summing to 2.7 min.", "r²SCAN single point, 7 runs: from 21 s (12 atoms, 756 k-points) to 52 s (24 atoms, 96 k-points, cell with vacuum) on 16 vCPUs (AMD EPYC), summing to 3.8 min.", "Together these used 2.9 vCPU-hours.", "These runs were for 4 cuts of its faces together."]}}